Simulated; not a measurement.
{"formula": "Au4In2Ga", "space_group": "Cmcm", "property": "plasma frequency and Fermi velocity", "method": {"name": "r²SCAN", "program": "The DFT code and BoltzTraP2 26.3.1", "known_error": "In our tests on 28 metals, its plasma frequencies missed the measured ones by 13% in the median and were mostly too high, most of all in the magnets Fe and FeSn, at 1.7 and 2.6 times the measured."}, "notes": ["BoltzTraP2 interpolated the bands from 10744 irreducible k-points. The sums over the Fermi surface are at 300 K, without spin–orbit coupling. The plasma frequency is Drude's, unscreened. All electrons are taken to have one mean free path λ, which isn't calculated. Correlations that make electrons heavier are left out."], "values": {"plasma_frequency_eV": 5.14, "rms_fermi_velocity_1e5_m_per_s": 8.41, "resistivity_times_mean_free_path_1e-16_ohm_m2": 16.6, "lowest_plasma_frequency_eV": 4.57, "highest_plasma_frequency_eV": 5.55, "resistivity_times_mean_free_path_along_best_axis_1e-16_ohm_m2": 14.6, "resistivity_times_mean_free_path_along_worst_axis_1e-16_ohm_m2": 20.5}, "structure": {"cell": {"a": 16.993, "b": 6.748, "c": 5.42}, "sites": [["Au", "8e", 0.0836, 0, 0], ["Au", "8g", 0.1482, 0.3595, 0.25], ["In", "8g", 0.1934, 0.751, 0.25], ["Ga", "4c", 0, 0.2844, 0.25]], "relaxed_in": "r²SCAN", "starting_structure": "a calculated one from the Alexandria database"}, "ground_state": {"method": "r²SCAN", "program": "dft", "energy_above_hull_meV_per_atom": 100, "magnetic_order": "none"}, "notes_on_the_results": {"notes": ["The plasma frequency is 5.55 eV along c, 5.26 along a and 4.57 along b, with a root mean square of 5.14. On their own k-mesh, these sums have 0.32 states per eV and atom at the Fermi level.", "The resistivity times λ is 14.6 × 10⁻¹⁶ Ω m² along c, 15.7 along a and 20.5 along b, with a harmonic mean of 16.6.", "The remaining notes are on the crystal's structure and ground state.", "The crystal's relaxation began in space group P2_1/m with 14 atoms in the primitive cell, and ended within 0.03 Å of the higher symmetry of space group Cmcm."]}, "run_times": {"this_property": ["r²SCAN single point with band energies, 27 runs (14 atoms, 150 k-points): from 13 s (bands at 74 k-points) to 2.3 min (bands at 895 k-points) on 16 vCPUs, summing to 25 min.", "BoltzTraP2, band interpolation and Boltzmann transport, 4 runs (14 atoms): from 4 s (7 bands, 74 irreducible k-points) to 17 s (8 bands, 1,424 irreducible k-points) on 4 vCPUs (AMD EPYC), summing to 34 s.", "BoltzTraP2, band interpolation and Boltzmann transport, 2 runs (14 atoms, 8 bands): 41 s (3,906 irreducible k-points) and 5.2 min (10,744 irreducible k-points) on 32 vCPUs (Intel Xeon).", "Together these used 9.8 vCPU-hours."]}}